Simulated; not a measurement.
{"material": "amorphous SiO₂/largely crystalline HfO₂ with an oxide layer of 75% Gd and 25% Li", "family": "dipole layers between amorphous silica and largely crystalline hafnia", "design": {"dopant": "Gd", "codopant": "Li", "share": 25}, "added_cations_1e14_per_cm2": {"Gd": 5.44, "Li": 1.81}, "method": "Learned potentials made this structure. NEP89 quenched the two films, and PET-MAD relaxed them, and then, with every mass set to 25 u, melted the middle of the stack at 5000 K, held it at 3200 K for 4.5 ps, cooled it to 1400 K in 9 ps and then to 100 K, and relaxed it. r²SCAN in VASP at 420 eV (PAW, Γ point, dipole correction) then relaxed it for up to 12 steps, towards 0.12 eV/Å. Atoms tagged 0 stayed where the potentials put them, and those tagged 2 moved as one body. A threshold shift is the vacuum step of a blank, which is the same stack with a layer of HfO₂, less this stack's. The learned potential is poor for open 4f shells, so it melted Y in place of Gd, and only the DFT relaxation tells the two apart. There Gd is trivalent, with its 4f electrons held in the core, so their levels are left out of the gap. Our DFT code has no PAW file of Eu, Gd or Yb with 4f in the core, so VASP calculated these cells. The undoped ones are our DFT code's.", "check_against_measurements": "This method missed its check: for six elements, differences between mean shifts were 0.32 V off, where 0.25 was allowed and predicting no change gives 0.44. That supports a large change's direction, and not its size. The other quantities are unchecked. Measured with Gd alone, in other stacks: about −0.35 V from a cap of unknown dose, though +0.11 V without the gate's silicon overlayer (Caraveo-Frescas et al., Applied Physics Letters, 2012). No measured shift was compared for Li.", "limits": "There is no silicon channel, gate metal or fixed charge, and the layer was put at the interface by hand. The potentials have no explicit long-range electrostatics. PET-MAD's energies favour large dipoles more than r²SCAN's do, so it probably exaggerates differences between layers. The slab's free faces can set its gap. The melt's height is fixed by an assumed volume for each oxide, which the added thickness mostly repeats.", "note": "This is one small glass. Its step scatters from glass to glass by 0.6 to 1.2 V, depending on the layer, so only the mean of many is a prediction. A state's shares are of its weight inside VASP's PAW spheres, and another division would give other shares.", "zero_of_the_shifts": "The blank only adds HfO₂ to HfO₂, which should shift nothing, yet its vacuum step lies 0.26 ± 0.05 V from that of the stack with no layer, for an unknown cause. So the zero of these shifts is unsure by about that much, and those from the blank were mostly more negative than the measured ones.", "threshold_shift_of_all_cells_V": {"mean": -0.629, "standard_error": 0.085, "cells": 126, "mean_from_the_stack_with_no_layer": -0.366}, "r2SCAN": {"vacuum_step_hafnia_less_silica_eV": -1.228, "slab_gap_eV": 3.879, "highest_filled_state_shares": {"O": 0.98, "Si": 0.01, "Hf": 0.0, "Gd": 0.0, "Li": 0.01}, "lowest_empty_state_shares": {"O": 0.14, "Si": 0.0, "Hf": 0.85, "Gd": 0.0, "Li": 0.0}, "threshold_shift_V": -0.154, "largest_force_left_eV_per_angstrom": 0.155, "dopants": {"Gd": {"effective_coordination_number": 4.73, "oxygen_bond_angstrom": 2.249, "share_of_its_oxygens_on_Si": 0.5, "share_of_its_oxygens_on_Hf": 0.5}, "Li": {"effective_coordination_number": 2.13, "oxygen_bond_angstrom": 1.909, "share_of_its_oxygens_on_Si": 1.0, "share_of_its_oxygens_on_Hf": 0.0}}, "Si_O_Si_bridges": 43, "oxygens_on_one_Si": 10, "O_O_bonds": 0}, "structure_from_the_learned_potentials": {"cell_angstrom": [10.5, 10.5, 29.0], "elements": "O O O O O O O O Si O Si O O O Si O Si O O Si O Si O O Si Si Si O O O Si O O O Si O Si O O O Si O O O O O O O O Si Si Si Si O Si O O O O Si O O Si O Si O Si O O O Si Si Hf O O Hf Hf O O O O Hf O O O O O Hf O Hf O O O O Hf O O Hf O Hf O Hf O O O O O O Hf O O O O Hf Hf Hf O Hf O O Hf O O O Hf O Hf O O O Hf Hf O O Hf O Hf O O O Hf O Hf O Gd O O Gd Li Gd Li Gd O O Gd O O O Gd O O O", "tags": "001010101101101100101000000111100101010101101000101000101111001110101011212122221212212111121121211212122211222212112122112122122122112111121211111111111111111111", "positions_angstrom": [[5.346, 7.885, 5.655], [6.791, 5.822, 6.056], [6.828, 10.377, 10.522], [0.037, 2.566, 6.871], [9.244, 5.541, 14.939], [3.437, 4.273, 8.29], [7.255, 4.99, 10.051], [1.665, 0.792, 5.903], [2.941, 8.751, 10.943], [8.021, 1.987, 10.439], [1.586, 2.216, 6.665], [5.148, 4.345, 11.565], [1.564, 9.54, 10.59], [2.336, 8.826, 7.401], [8.037, 0.541, 9.644], [1.721, 3.821, 9.924], [7.77, 0.373, 6.503], [4.191, 5.452, 6.031], [7.562, 3.694, 12.333], [1.474, 7.513, 7.878], [5.754, 1.838, 12.043], [8.383, 5.905, 6.325], [7.542, 0.557, 8.099], [5.347, 9.317, 7.851], [9.937, 8.491, 6.115], [5.214, 8.133, 8.966], [2.143, 9.734, 6.04], [9.526, 10.333, 14.482], [6.243, 9.341, 12.901], [3.678, 8.203, 9.601], [10.438, 9.735, 10.991], [5.153, 6.782, 8.05], [8.458, 3.424, 8.19], [3.4, 2.467, 12.747], [2.932, 2.97, 9.105], [4.218, 9.756, 11.494], [5.375, 6.476, 6.453], [6.926, 6.186, 12.477], [8.534, 5.994, 7.95], [2.7, 7.661, 12.128], [9.028, 3.075, 6.692], [9.718, 8.458, 11.509], [9.897, 4.958, 9.901], [8.937, 9.77, 6.204], [8.566, 7.795, 14.288], [9.098, 7.178, 5.578], [3.725, 9.862, 5.599], [1.899, 6.135, 7.098], [9.52, 10.402, 9.749], [8.52, 4.809, 9.06], [5.874, 9.379, 11.35], [2.922, 4.879, 6.859], [5.168, 9.394, 6.223], [10.449, 7.977, 7.569], [9.902, 7.016, 14.816], [0.84, 8.941, 5.336], [6.07, 8.083, 10.337], [0.033, 0.501, 12.064], [0.64, 7.223, 13.788], [9.7, 0.992, 13.357], [6.382, 10.398, 5.79], [2.355, 1.893, 8.051], [1.838, 6.494, 12.916], [3.993, 2.392, 10.149], [7.372, 2.144, 11.918], [8.192, 1.866, 5.995], [4.492, 2.854, 11.642], [2.261, 3.598, 6.067], [1.384, 6.719, 9.382], [8.988, 4.465, 5.84], [0.968, 5.298, 10.155], [6.709, 4.89, 11.578], [4.105, 2.468, 23.239], [5.638, 0.456, 15.43], [2.816, 4.221, 23.609], [5.342, 7.638, 17.449], [1.44, 4.22, 22.139], [0.318, 9.47, 21.843], [8.098, 5.963, 21.648], [8.092, 9.465, 21.648], [2.519, 10.337, 14.466], [4.102, 9.468, 23.24], [8.803, 3.572, 17.733], [5.571, 5.969, 21.841], [5.256, 7.718, 23.66], [7.168, 4.235, 19.944], [2.844, 9.468, 21.657], [5.717, 4.132, 17.257], [1.811, 5.899, 17.948], [0.31, 4.068, 18.349], [6.401, 2.252, 17.906], [8.062, 7.717, 23.601], [6.844, 0.77, 20.076], [6.156, 7.904, 15.631], [1.439, 7.721, 22.141], [9.143, 8.116, 18.977], [2.811, 0.718, 23.611], [2.962, 9.426, 19.277], [1.629, 7.712, 19.936], [4.108, 5.968, 23.237], [10.062, 2.532, 19.499], [6.691, 4.22, 22.134], [4.081, 0.816, 19.04], [0.002, 7.721, 23.664], [5.258, 4.219, 23.662], [2.814, 7.721, 23.612], [1.803, 2.519, 18.158], [1.716, 4.27, 20.051], [9.35, 9.468, 23.232], [2.848, 5.972, 21.656], [0.32, 2.47, 21.843], [5.566, 9.47, 21.844], [4.229, 4.216, 19.175], [9.352, 2.469, 23.233], [5.364, 0.527, 17.413], [0.374, 0.938, 18.479], [5.254, 0.719, 23.664], [3.124, 2.534, 19.579], [8.061, 0.721, 23.597], [0.001, 0.719, 23.661], [0.381, 7.482, 18.289], [4.026, 9.342, 17.457], [8.063, 4.222, 23.61], [8.956, 0.432, 18.738], [6.684, 0.72, 22.132], [8.094, 2.477, 21.649], [7.775, 9.518, 19.516], [0.323, 5.971, 21.848], [0.005, 4.218, 23.663], [1.752, 0.609, 20.026], [1.437, 0.72, 22.139], [9.352, 5.967, 23.235], [4.193, 3.267, 16.424], [0.618, 4.146, 16.368], [6.686, 7.72, 22.131], [4.122, 7.601, 19.275], [3.084, 5.878, 19.53], [1.28, 9.444, 17.994], [6.756, 6.111, 17.87], [2.846, 2.466, 21.657], [7.94, 6.091, 19.472], [5.568, 2.47, 21.843], [8.014, 2.407, 19.348], [9.873, 5.772, 18.955], [2.702, 4.786, 15.978], [4.414, 5.947, 16.864], [6.607, 9.514, 17.829], [4.232, 0.509, 13.664], [1.469, 2.889, 12.853], [7.348, 9.602, 14.729], [8.434, 7.504, 12.239], [7.02, 6.123, 14.671], [0.138, 1.132, 16.571], [8.062, 1.188, 13.028], [0.888, 9.873, 15.637], [1.179, 5.545, 11.752], [10.471, 7.689, 16.224], [10.287, 2.404, 13.835], [9.232, 3.43, 15.592], [6.891, 4.198, 15.65], [6.831, 7.712, 20.05], [2.646, 5.592, 13.963]]}, "structure_after_r2SCAN": {"cell_angstrom": [10.5, 10.5, 29.0], "elements": "O O O O O O O O Si O Si O O O Si O Si O O Si O Si O O Si Si Si O O O Si O O O Si O Si O O O Si O O O O O O O O Si Si Si Si O Si O O O O Si O O Si O Si O Si O O O Si Si Hf O O Hf Hf O O O O Hf O O O O O Hf O Hf O O O O Hf O O Hf O Hf O Hf O O O O O O Hf O O O O Hf Hf Hf O Hf O O Hf O O O Hf O Hf O O O Hf Hf O O Hf O Hf O O O Hf O Hf O Gd O O Gd Li Gd Li Gd O O Gd O O O Gd O O O", "tags": "001010101101101100101000000111100101010101101000101000101111001110101011212122221212212111121121211212122211222212112122112122122122112111121211111111111111111111", "positions_angstrom": [[5.346, 7.885, 5.655], [6.791, 5.822, 6.056], [6.998, 10.344, 10.549], [0.037, 2.566, 6.871], [9.526, 5.519, 14.731], [3.437, 4.273, 8.29], [7.237, 4.993, 10.009], [1.665, 0.792, 5.903], [3.031, 8.822, 10.884], [8.14, 1.987, 10.384], [1.586, 2.216, 6.665], [5.188, 4.391, 11.559], [1.653, 9.566, 10.484], [2.336, 8.826, 7.401], [8.132, 0.533, 9.606], [1.714, 3.806, 9.923], [7.77, 0.373, 6.503], [4.191, 5.452, 6.031], [7.628, 3.732, 12.273], [1.474, 7.513, 7.878], [5.854, 1.879, 11.924], [8.383, 5.905, 6.325], [7.542, 0.557, 8.099], [5.347, 9.317, 7.851], [9.937, 8.491, 6.115], [5.214, 8.133, 8.966], [2.143, 9.734, 6.04], [9.641, 10.38, 14.402], [6.279, 9.388, 12.896], [3.692, 8.191, 9.556], [10.523, 9.683, 10.849], [5.153, 6.782, 8.05], [8.458, 3.424, 8.19], [3.513, 2.503, 12.741], [2.932, 2.97, 9.105], [4.322, 9.823, 11.378], [5.375, 6.476, 6.453], [7.018, 6.23, 12.416], [8.534, 5.994, 7.95], [2.854, 7.711, 12.04], [9.028, 3.075, 6.692], [9.851, 8.357, 11.312], [9.896, 4.968, 9.925], [8.937, 9.77, 6.204], [8.782, 7.792, 14.208], [9.098, 7.178, 5.578], [3.725, 9.862, 5.599], [1.899, 6.135, 7.098], [9.615, 10.389, 9.628], [8.52, 4.809, 9.06], [5.963, 9.391, 11.325], [2.922, 4.879, 6.859], [5.168, 9.394, 6.223], [10.449, 7.977, 7.569], [10.13, 7.009, 14.692], [0.84, 8.941, 5.336], [6.106, 8.093, 10.313], [0.075, 0.406, 11.95], [0.868, 7.32, 13.694], [9.793, 0.983, 13.223], [6.382, 10.398, 5.79], [2.355, 1.893, 8.051], [2.04, 6.544, 12.833], [4.02, 2.419, 10.132], [7.472, 2.18, 11.846], [8.192, 1.866, 5.995], [4.568, 2.887, 11.602], [2.261, 3.598, 6.067], [1.387, 6.71, 9.371], [8.988, 4.465, 5.84], [0.981, 5.303, 10.159], [6.746, 4.927, 11.549], [4.568, 2.489, 22.923], [5.86, 0.529, 15.386], [3.279, 4.242, 23.293], [5.868, 7.667, 17.545], [1.903, 4.241, 21.823], [0.78, 9.492, 21.526], [8.56, 5.984, 21.332], [8.555, 9.486, 21.332], [2.755, 10.142, 14.2], [4.565, 9.489, 22.923], [9.231, 3.664, 17.57], [6.034, 5.99, 21.525], [5.719, 7.739, 23.344], [7.6, 4.26, 19.635], [3.307, 9.49, 21.34], [6.206, 4.125, 17.267], [2.194, 5.928, 17.681], [0.751, 4.096, 18.093], [6.931, 2.258, 17.719], [8.525, 7.738, 23.284], [7.294, 0.749, 19.763], [6.3, 7.826, 15.586], [1.902, 7.742, 21.825], [9.614, 8.087, 18.844], [3.274, 0.74, 23.294], [3.384, 9.447, 19.092], [2.074, 7.752, 19.672], [4.57, 5.989, 22.921], [10.55, 2.537, 19.213], [7.154, 4.241, 21.818], [4.529, 0.872, 18.883], [0.465, 7.742, 23.348], [5.721, 4.24, 23.345], [3.277, 7.742, 23.296], [2.243, 2.56, 17.85], [2.187, 4.304, 19.739], [9.813, 9.489, 22.916], [3.31, 5.993, 21.339], [0.783, 2.492, 21.527], [6.029, 9.492, 21.528], [4.749, 4.176, 19.13], [9.815, 2.49, 22.916], [5.841, 0.558, 17.354], [0.87, 0.966, 18.164], [5.716, 0.741, 23.347], [3.552, 2.58, 19.299], [8.523, 0.742, 23.28], [0.464, 0.74, 23.344], [0.83, 7.489, 18.087], [4.582, 9.353, 17.427], [8.526, 4.243, 23.293], [9.463, 0.45, 18.502], [7.146, 0.741, 21.815], [8.557, 2.498, 21.332], [8.291, 9.539, 19.221], [0.786, 5.992, 21.532], [0.468, 4.239, 23.346], [2.188, 0.643, 19.741], [1.9, 0.741, 21.823], [9.815, 5.988, 22.918], [4.64, 3.317, 16.455], [1.005, 4.167, 16.115], [7.149, 7.741, 21.814], [4.551, 7.671, 19.235], [3.607, 5.887, 19.168], [1.717, 9.452, 17.72], [7.323, 6.101, 17.539], [3.308, 2.487, 21.341], [8.442, 6.101, 19.18], [6.031, 2.492, 21.527], [8.525, 2.41, 19.117], [10.356, 5.783, 18.766], [3.113, 4.796, 15.849], [4.763, 5.958, 17.228], [7.195, 9.547, 17.476], [4.47, 0.537, 13.61], [1.589, 2.891, 12.674], [7.494, 9.574, 14.745], [8.574, 7.446, 12.103], [7.26, 6.098, 14.619], [0.556, 1.173, 16.282], [8.161, 1.232, 12.958], [1.101, 9.784, 15.368], [1.307, 5.558, 11.741], [10.693, 7.637, 16.11], [10.472, 2.382, 13.599], [9.556, 3.417, 15.397], [7.202, 4.144, 15.549], [7.212, 7.736, 19.636], [2.924, 5.695, 13.865]]}, "run_times": ["melt and quench of 2 cells with the learned potential PET-MAD, 64 runs (162 atoms): 2,185 to 7,418 s each on 4 vCPUs (AMD EPYC, Intel Xeon).", "r²SCAN relaxation in VASP, 126 runs (162 atoms): 1,263 to 5,955 s each on 16 vCPUs (AMD EPYC, Intel Xeon).", "HSE06 single point in VASP, 4 runs (162 atoms): 1,555 to 2,656 s each on 16 vCPUs (AMD EPYC)."]}